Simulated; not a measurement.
{"formula": "NaCuScCl6", "space_group": "C2", "property": "orbital make-up of the electronic states", "method": {"name": "r²SCAN+U (U = 3 eV on Cu), with Löwdin's projections of the states", "program": "our DFT code", "known_error": "In our tests on eleven compounds of Cr to Ni, VASP's U, which acts on other orbitals than our DFT code's, gave the d states 1 to 9 points more of the valence edge, in one made the lowest empty state another band's, and moved the d states' centre up by up to 0.4 eV and the anion's p down by up to 0.6 in the five where those were compared, while another choice of orbitals often changes a share by 10 to 60% of itself."}, "notes": ["Our DFT code projects the states on free atoms' orbitals, made orthogonal by Löwdin's method, and our own script averages over energy, so counts and shares are approximate.", "A shell's centre is the mean energy of the middle 80% of its filled states, over all its element's atoms, and its marks are the means around their 10% and 90% points. Its count includes its share of the bonds, so a formally empty shell has one too.", "Energies are from the valence-band top, and states are counted down to −12 eV, or −17 for Sc 3d and Cl 3p. A shell may have gaps between its marks, so its centre is a mean and needn't be a level. Weight in a distant band can pull a mark far out, and the centre too.", "The U lowers the filled states of the shell that it acts on and raises the empty ones, so these figures depend on its size.", "The shares of the highest filled and the lowest empty state are means over any states that are degenerate with them. Those within 0.3 eV can differ, since a flatter band nearby can outweigh that state.", "The rest of the states lies in shells that aren't named, such as most elements' outer s, or in no orbital, as between the atoms. Most metals' empty p shells aren't projected on, so their neighbours' counts and shares take in part of that weight.", "The d shell of Sc is wide enough to take in part of the neighbours' states, so its weight in the filled states can be too high.", "The remaining notes are on the crystal's structure and ground state.", "In our tests on five chlorides and bromides, the gap in r²SCAN with a U was up to 1.5 eV too narrow.", "r²SCAN+U can choose the wrong magnetic order, or give one to a crystal that really has none.", "With a U, an order of the d orbitals can distort a crystal far more than it really does."], "caution": "The crystal's structure or ground state is in some doubt; see the notes after the results.", "values": {"filled_shells": {"Cu 3d": {"electrons_per_atom": 9.3, "centre_eV": -3.21, "lower_mark_eV": -4.6, "upper_mark_eV": -1.3}, "Sc 3d": {"electrons_per_atom": 1.5, "centre_eV": null, "lower_mark_eV": null, "upper_mark_eV": -0.9}, "Cl 3p": {"electrons_per_atom": 5.5, "centre_eV": -1.61, "lower_mark_eV": -3.3, "upper_mark_eV": -0.4}}, "shares_within_0.3_eV_of_the_valence_band_top_percent": {"Cl 3p": 87, "Cu 3d": 12, "Sc 3d": 1, "the rest": 1}, "shares_within_0.3_eV_of_the_conduction_band_bottom_percent": {"Cu 3d": 56, "Cl 3p": 40, "Sc 3d": 1, "the rest": 3}, "shares_of_the_highest_filled_state_percent": {"Cl 3p": 80, "Cu 3d": 18, "Sc 3d": 1, "the rest": 1}, "shares_of_the_lowest_empty_state_percent": {"Cu 3d": 57, "Cl 3p": 39, "Sc 3d": 1, "the rest": 3}}, "structure": {"cell": {"a": 6.579, "b": 10.613, "c": 6.193, "beta": 93.37}, "sites": [["Na", "2a", 0, 0, 0], ["Cu", "2b", 0, 0.3277, 0.5], ["Sc", "2b", 0, 0.6706, 0.5], ["Cl", "4c", 0.1309, 0.4857, 0.7274], ["Cl", "4c", 0.1704, 0.8147, 0.7509], ["Cl", "4c", 0.1763, 0.1745, 0.7053]], "relaxed_in": "r²SCAN+U (U = 3 eV on Cu)", "starting_structure": "a calculated one from the Alexandria database"}, "ground_state": {"method": "r²SCAN+U", "program": "our DFT code", "energy_above_hull_meV_per_atom": 23, "magnetic_order": "antiferromagnetic", "kind_of_order_is_decided_in_this_method": false}, "notes_on_the_results": {"notes": ["Part of Sc 3d lies far down, among the s bands, which pull its lower mark down to −11.1 eV, and can pull its centre too, which comes out at −2.65 eV, so neither is given as a value.", "The remaining notes are on the crystal's structure and ground state.", "The crystal's relaxation began in space group P312 with 9 atoms in the primitive cell, and didn't keep that symmetry.", "The magnetic order is undecided, since the lowest states are too close to rank with confidence.", "The gap depends on the order: in r²SCAN+U and on the same k-points, another state, with a net moment of 1.0 μB per formula unit, has a gap that is 0.12 eV narrower.", "The electrons with a U may settle in several states, and this is the lowest that a search found in this cell."]}, "run_times": {"this_property": ["Our DFT code, r²SCAN+U single point with density of states (18 atoms, 75 k-points, 500-point k-mesh for the density of states, spin-polarised): 2.7 min on 16 vCPUs (Intel Xeon)."]}}